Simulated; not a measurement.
{"property": "capture of carriers at a defect's level", "host": "Hf₀.₅Zr₀.₅O₂ in hafnia's polar orthorhombic form, with Hf and Zr in alternate (001) planes", "formula": "HfZrO4", "space_group": "Pc", "defect": "Ta on a site of Hf next to a vacancy of Hf", "symbol": "Ta_Hf–v_Hf", "level": "(0/-1)", "series": ["Capture at the levels of Ta_Hf–v_Hf in Hf₀.₅Zr₀.₅O₂ in hafnia's polar orthorhombic form, with Hf and Zr in alternate (001) planes", "Capture at the (0/-1) level of Ta_Hf in Hf₀.₅Zr₀.₅O₂ in hafnia's polar orthorhombic form, with Hf and Zr in alternate (001) planes, alone and with a neighbouring defect", "Capture at the (0/-1) level of v_Hf in Hf₀.₅Zr₀.₅O₂ in hafnia's polar orthorhombic form, with Hf and Zr in alternate (001) planes, alone and with a neighbouring defect"], "method": "Every value is calculated by DFT, and not measured, in our plane-wave PAW DFT code. Each is under its method's name: the screened hybrid HSE06; DD-r²SCAN, which is r²SCAN with a share of 1/ε∞ = 0.205 of unscreened exact exchange; the middle-range hybrid HISS; or plain r²SCAN, whose gap is too narrow. The cell has 144 sites, on r²SCAN's lattice, with one mean-value k-point and smooth cutoffs centred on 510 eV (HSE06 and HISS) and 540 eV (DD-r²SCAN and r²SCAN). Each charge's start came from a search of many sites, shapes and spins in r²SCAN and HSE06, on an earlier build. HSE06 relaxed those starts. To find two states that a downhill path joins, one charge's structure is then given the other charge and relaxed. Each method relaxed both states at those spins, and followed each along the line through the minima, with closed shells kept unpolarised. Lower electronic states were searched for at both minima's structures, and not at the other points. The points take a looser SCF tolerance than the default, which moved a test's energy by under 0.2 meV. Where the carrier leaves its orbital on the defect, the difference of the two curves is extended as a straight line. Levels have Kumagai and Oba's correction (Phys. Rev. B 89, 195205), and count from that method's own band edges. The ions beyond the cell are added, as a second vibration that a point charge displaces, to the relaxation energies, Huang–Rhys factors, light, barriers and cross-sections. Cross-sections follow Alkauskas, Yan and Van de Walle (Phys. Rev. B 90, 075202), on each method's anharmonic curves. All take HSE06's electron–phonon coupling with the bands within 26 meV of the edge, uncorrected for the cell's charge, and a point charge's Sommerfeld factor at HSE06's harmonic mean mass. That analysis is by our own code. There is no spin–orbit coupling, dispersion term, vibrational entropy or narrowing of the gap by vibrations.", "lab_check": {"result": "This kind missed most of the marks that were set before it was compared with measurements. Only its levels passed. The figures are HSE06's, mostly for Si, Ge and GaN, and no gate oxide or silicon nitride was checked.", "levels": "Passed in HSE06 and DD-r²SCAN, and missed in the other two. 55 of 57 were found, and missed by 0.13 eV on average (10% of the gap), and by up to 0.67. DD-r²SCAN's missed by 0.13, HISS's by 0.18 and r²SCAN's by 0.28. Differences within a host missed by 0.14 eV, which is 90% of their mean size, though those over 0.2 eV had the right sign in 93% of pairs. The only three in oxides (Ga₂O₃ and ZnO) were all about 0.4 eV too shallow (34 to 71% of their depth). HSE06's gaps of GaN and AlN are 8% too narrow, and the other hybrids' 5 to 16% too wide. Oxides' gaps may be further off.", "relaxation_energies": "Missed. 20 were too large by 0.17 eV on average (53% of the measured mean), as an offset and not a factor, and the other hybrids' were larger still. In GaN about 0.07 eV of that comes from how the measured ones are defined. Changes within a host were good to 28%, and those over 0.1 eV had the right sign in 96% of pairs. Ten phonon energies were 37% too low, largely as they leave out the ions beyond the cell.", "light": "Missed. All 16 energies were too low, by 0.45 eV on average (17%; DD-r²SCAN's missed by 12% and HISS's by 11%) and by up to 1.3 in ZnO, though changes over 0.2 eV within a host all had the right sign. Ten widths in GaN were within 11% on average, but their order was unreliable.", "cross_sections": "Missed badly. 30 of 44 got a value. The 16 that release under three times their relaxation energy were off by a median factor of 10, and by up to 10⁵. The other 14 were off by a median factor of about 6,000, and by up to 10¹⁰ or more, nearly all too low, as were all 7 at attractive centres.", "barriers": "Missed. The cross-sections' own had a value for only 11, which missed by 0.02 eV on average, or as much as their size. Of the 16 classical barriers on the curves, 8 were under 0.1 eV, and the rest were 0.12 to 2.3 eV. So a high barrier or a small cross-section here doesn't show that the real capture is slow."}, "known_error": "A random sample, of 69 levels of 25 defects, was repeated in HSE06 in a cell about twice as large, at one k-point. In gaps over 2 eV the levels moved by 0.3% of the gap on average, the relaxation energies by 1.5% of their mean and the barriers by 5% of theirs. In narrower gaps those were 1.3%, 7% and 27%, the last mostly in a few cases. Cross-sections typically moved under twofold, but at worst by over 10⁵ (in Ge). By the later, fuller set of those repeats, about one in nine distances between the minima, and one in seven Huang–Rhys factors, moved by 10% or more. Searching 26 crossings in all coordinates changed their barriers by about 20% of their mean, and lowered 5 by over 0.1 eV. In a small cell, VASP's HSE06 repeated 172 sums of the two relaxation energies to 0.3% of their mean in the wider gaps, and to 0.5% in the narrower. In one more it ended in another electronic state, and was 55% higher. A barrier that rests on an extended curve is rough. Searching 61 defects again, with three times the random moves, found a lower state at 7 of their 183 stable charges (4%).", "definitions": "Q is the mass-weighted distance along the straight line from the higher charge's minimum (x = 0) to the lower's (x = 1). A charge's relaxation energy is its energy at the other's structure above its own minimum. Its phonon energy is from the cell's curvature along Q about that minimum, and its Huang–Rhys factor counts the phonons in its relaxation. A barrier on the curves is the least classical energy at which the two states meet, with the carrier at its band's edge. Tunnelling or a crossing off the line can make a real activation energy far lower, and a repulsive centre's field adds to it. Marcus's is (released − λ)²/4λ, for the mean relaxation energy λ, where the two are within twofold. A capture is inverted if it releases more than the final charge's relaxation energy. Light's energies are vertical ones, between the level and that band's edge. They're given where they lie in the gap and both charges keep the carrier on the defect, and don't show that it glows. A width is at half height, for a Gaussian. It takes one vibration along the line for all those in the cell, and so is narrower than they would give wherever soft and stiff ones both take part. A cross-section is for direct capture by many phonons alone, into one final structure, and is the coefficient over √(3kT/m), with the density-of-states mass. It leaves out capture through excited or hydrogen-like states, other vibrations, Auger capture and light, so a real one can be far larger. The carrier is taken to be in its band, though many oxides trap holes by themselves. A host's atom between the sites, with an empty site beside it, has sometimes just swung aside by about 1 Å, with its bonds whole. A small v is a vacancy.", "notes_with_values_in_HSE06_unless_they_name_another_method": ["In this host HSE06 traps a hole with no defect, about 0.35 eV from its band's edge. So a defect binds one only by as much as its level is deeper than that."], "band_gap_eV": {"HSE06": 5.62, "DD-r²SCAN": 6.33, "HISS": 6.49, "r²SCAN": 4.47}, "level_above_valence_band_eV": {"HSE06": 1.76, "DD-r²SCAN": 2.11, "HISS": 2.28, "r²SCAN": 0.97}, "distance_between_the_minima_u½Å": {"HSE06": 2.76, "DD-r²SCAN": 2.78, "HISS": 2.73, "r²SCAN": 2.69}, "longest_move_of_an_atom_Å": {"HSE06": 0.25, "DD-r²SCAN": 0.26, "HISS": 0.24, "r²SCAN": 0.25}, "part_of_each_relaxation_energy_from_ions_beyond_the_cell_eV": 0.29, "states": [{"charge": 0, "net_spin_μB": 1, "structure_in_HSE06": "One O lies between the sites, with 1 O at 1.31 Å and 1 Zr at 2.43 Å. One Ta lies on a 7-fold site of Hf, with 7 O at 1.94 to 2.18 Å. A 3-fold site of O is empty, 1.10 Å from the O and 5.32 Å from the Ta. A 7-fold site of Hf is empty, 1.58 Å from the O and 3.45 Å from the Ta. The two empty sites are 2.04 Å apart. Those two atoms are 4.47 Å apart.", "relaxation_is_a_rough_one_from_an_extended_curve_in": "r²SCAN", "relaxation_energy_eV": {"HSE06": 1.5, "DD-r²SCAN": 1.55, "HISS": 1.65, "r²SCAN": 1.1}, "phonon_energy_meV": {"HSE06": 37, "DD-r²SCAN": 37, "HISS": 39, "r²SCAN": 35}, "Huang_Rhys_factor": {"HSE06": 36.0, "DD-r²SCAN": 37.0, "HISS": 38.0, "r²SCAN": 27.0}}, {"charge": -1, "net_spin_μB": 0, "structure_in_HSE06": "One Ta lies on a 7-fold site of Hf, with 7 O at 1.94 to 2.19 Å. A 7-fold site of Hf is empty, 3.45 Å from the Ta. Of the host's other atoms, these have drawn together: O–O from 2.72 to 1.45 Å. Of the host's other atoms, these have drawn apart: O–Hf from 2.14 to 3.23 Å.", "relaxation_energy_eV": {"HSE06": 1.59, "DD-r²SCAN": 1.62, "HISS": 1.69, "r²SCAN": 1.44}, "phonon_energy_meV": {"HSE06": 40, "DD-r²SCAN": 40, "HISS": 42, "r²SCAN": 38}, "Huang_Rhys_factor": {"HSE06": 36.0, "DD-r²SCAN": 37.0, "HISS": 37.0, "r²SCAN": 34.0}}], "electron_capture": {"reaction": "Ta_Hf–v_Hf(0) + e⁻ → Ta_Hf–v_Hf(-1)", "centre": "neutral", "energy_released_eV": {"HSE06": 3.86, "DD-r²SCAN": 4.23, "HISS": 4.21, "r²SCAN": 3.49}, "Marcus's_barrier_eV": {"HSE06": 0.87, "DD-r²SCAN": 1.1, "HISS": 0.96, "r²SCAN": 0.97}, "emitted_light_eV": {"HSE06": 2.27, "DD-r²SCAN": 2.61, "HISS": 2.52, "r²SCAN": 2.05}, "its_width_at_0_K_eV": {"HSE06": 0.62, "DD-r²SCAN": 0.62, "HISS": 0.65, "r²SCAN": 0.59}, "absorbed_light_that_frees_the_carrier_eV": {"HSE06": 5.36, "DD-r²SCAN": 5.77, "HISS": 5.87}, "direct_multiphonon_cross_section_at_300_K_cm²": {"HSE06": 6.7e-24, "DD-r²SCAN": "under 1e-24", "HISS": "under 1e-24", "r²SCAN": 7.7e-23}, "in_HSE06": {"coupling_eV_per_u½Å": 0.022, "coupling_taken_at": "Ta_Hf–v_Hf(-1)", "Sommerfeld_factor_at_300_K": 1.0, "coefficient_at_300_K_cm³_per_s": 5.8e-17, "cross_section_cm²": {"150 K": "under 1e-24", "450 K": 1.8e-22}, "its_activation_energy_near_300_K_eV": 0.18}}, "hole_capture": {"reaction": "Ta_Hf–v_Hf(-1) + h⁺ → Ta_Hf–v_Hf(0)", "centre": "attractive", "energy_released_eV": {"HSE06": 1.76, "DD-r²SCAN": 2.11, "HISS": 2.28, "r²SCAN": 0.97}, "barrier_rests_on_an_extended_curve_in": "HSE06, DD-r²SCAN, HISS and r²SCAN", "barrier_on_the_curves_eV": {"HSE06": 0.02, "DD-r²SCAN": 0.07, "HISS": 0.07, "r²SCAN": 0.01}, "Marcus's_barrier_eV": {"HSE06": 0.01, "DD-r²SCAN": 0.04, "HISS": 0.06, "r²SCAN": 0.02}, "emitted_light_eV": {"HSE06": 0.26, "DD-r²SCAN": 0.56, "HISS": 0.63}, "absorbed_light_that_frees_the_carrier_eV": {"HSE06": 3.35, "DD-r²SCAN": 3.72, "HISS": 3.98, "r²SCAN": 2.41}, "no_cross_section": "No usable electron–phonon coupling was obtained."}, "agreement_between_methods": {"the_level_lies": {"in the gap's lower half": "HSE06, DD-r²SCAN, HISS and r²SCAN"}, "the_lower_barrier_on_the_curves_is": {"the hole's": "HSE06, DD-r²SCAN, HISS and r²SCAN"}, "the_electron's_capture_is": {"inverted": "HSE06, DD-r²SCAN, HISS and r²SCAN"}, "the_hole's_capture_is": {"inverted": "HSE06, DD-r²SCAN and HISS", "not inverted": "r²SCAN"}, "range_of_λ_among_the_hybrids_as_percent_of_its_mean": 8}, "atoms_in_HSE06": {"orbital_that_takes_the_carrier": "By Löwdin's projections at x = 0.5 and one k-point, which can make like atoms differ, it has 58% on O1 (mostly p) and 26% on O2 (mostly p), and 2% on the half of the atoms that is furthest from the defect.", "bonds_and_near_distances_that_change_most_Å_from_0_to_-1": ["Zr1–O1 2.428 → 2.120", "O2–Zr1 3.066 → 2.763", "O3–O2 3.276 → 3.521", "O2–O12 3.090 → 3.312", "O1–O12 2.969 → 3.191", "Zr2–O2 2.402 → 2.241", "O2–O1 1.307 → 1.448", "O2–Hf2 2.274 → 2.136", "Zr1–O14 2.098 → 2.195"], "shortest_distances_between_a_vacancy's_neighbours_Å": ["O–O 1.31 → 1.45 (2.72 in the perfect crystal)", "O–O 2.65 → 2.64 (2.53 in the perfect crystal)", "O–O 2.72 → 2.73 (2.53 in the perfect crystal)", "O–O 2.77 → 2.77 (2.53 in the perfect crystal)", "O–O 2.74 → 2.86 (2.54 in the perfect crystal)", "O–O 2.92 → 2.93 (2.66 in the perfect crystal)"], "columns": "atom | place at x = 0, in Å from the defect's middle | move to x = 1, in Å | moments at x = 0 and 1, in μB | Bader charges likewise", "nearest_atoms": ["O1 | -0.29 1.22 -0.32 | -0.14 0.03 -0.19 | 0.58 0.00 | -0.28 -0.65", "Ta1 | 2.11 -2.50 0.33 | 0.00 0.00 0.00 | 0.00 0.00 | 3.11 3.10", "O2 | 0.98 0.89 -0.36 | 0.03 0.15 -0.20 | 0.33 0.00 | -0.53 -0.80", "O3 | 0.91 -1.71 1.63 | 0.00 0.00 0.01 | 0.00 0.00 | -1.28 -1.28", "O4 | 1.34 -4.21 -0.25 | 0.00 -0.01 0.00 | 0.00 0.00 | -1.33 -1.34", "O5 | 0.82 -1.77 -1.01 | -0.01 -0.02 0.01 | 0.01 0.00 | -1.30 -1.30", "O6 | 3.19 -1.16 -0.88 | 0.00 -0.01 0.01 | 0.00 0.00 | -1.36 -1.36", "O7 | 3.86 -3.50 -0.34 | 0.00 -0.01 -0.01 | 0.00 0.00 | -1.36 -1.36", "O8 | 2.70 -3.59 2.09 | 0.00 0.00 -0.01 | 0.00 0.00 | -1.35 -1.35", "O9 | 3.40 -1.24 1.56 | 0.01 -0.01 0.01 | 0.00 0.00 | -1.37 -1.37", "O10 | -2.03 3.54 -0.90 | -0.02 0.06 0.01 | 0.00 0.00 | -1.41 -1.40", "O11 | -1.98 -1.26 1.67 | 0.00 0.00 0.00 | 0.00 0.00 | -1.30 -1.30", "Zr1 | -0.72 2.52 -2.33 | 0.05 -0.05 0.09 | 0.01 0.00 | 2.72 2.72", "Hf1 | -3.25 2.54 0.47 | 0.03 0.00 -0.01 | 0.00 0.00 | 2.75 2.75", "O12 | 0.07 0.75 2.59 | 0.00 -0.01 0.01 | 0.00 0.00 | -1.27 -1.27", "O13 | 0.11 0.79 -2.97 | 0.03 0.02 -0.11 | 0.00 0.00 | -1.35 -1.35", "Hf2 | 2.23 2.62 0.41 | -0.07 -0.05 -0.05 | 0.02 0.00 | 2.76 2.77", "Zr2 | 1.82 -0.29 -2.27 | -0.04 0.04 0.05 | 0.00 0.00 | 2.73 2.74", "O14 | -1.83 3.88 -3.47 | 0.00 -0.01 0.02 | 0.00 0.00 | -1.38 -1.40"]}, "curves_in_HSE06": {"columns": "x | Q in u½Å | the cell's energy in eV above its own minimum, of Ta_Hf–v_Hf(0) | of Ta_Hf–v_Hf(-1). Brackets mark a point that the curve leaves out, as one charge's electrons are changing their state there or before it, and a dash one that wasn't obtained.", "points": ["-1.44 | -3.99 | 2.592 | 6.685", "-1.06 | -2.91 | 1.397 | 4.942", "-0.69 | -1.90 | 0.599 | 3.469", "-0.33 | -0.92 | 0.140 | 2.237", "0.00 | 0.00 | 0.000 | 1.302", "0.25 | 0.69 | 0.079 | 0.752", "0.50 | 1.38 | 0.314 | 0.344", "0.75 | 2.07 | 0.702 | 0.089", "1.00 | 2.76 | 1.212 | 0.000", "1.62 | 4.47 | – | 0.618", "1.92 | 5.29 | – | 1.420", "2.22 | 6.12 | – | 2.620"]}, "host_crystal": {"primitive_cell_Å": ["0.0000 5.0511 0.0000", "-0.0077 0.0000 5.0781", "5.2654 0.0000 -0.0080"], "supercell_matrix": [[-2, 1, -1], [1, -2, -1], [-1, -2, 1]], "nearest_image_Å": 12.5, "means_over_directions_in_r²SCAN": {"optical_permittivity": 4.88, "static_permittivity": 23.6, "mean_longitudinal_optical_phonon_meV": 83}, "masses_of_one_band_and_valley_in_HSE06": {"electron": {"density_of_states": 1.8, "harmonic_mean": 1.8}, "hole": {"density_of_states": 2.5, "harmonic_mean": 1.7}}}, "run_times": ["HSE06 relaxation and search for lower electronic states in our DFT code, 3 runs (143 atoms): 30 to 35 s each on one H100.", "HSE06 in our DFT code: both charges' relaxations, the points of both curves, and the searches for lower electronic states (143 atoms): 222 s on one H100.", "HSE06 relaxation of the perfect supercell, and band edges in the primitive cell, in our DFT code (144 atoms): 24 s on one H200.", "HSE06 electron–phonon couplings with the band edges in our DFT code (143 atoms): 188 s on one H100.", "DD-r²SCAN in our DFT code: both charges' relaxations, the points of both curves, and the searches for lower electronic states (143 atoms): 283 s on one H100.", "DD-r²SCAN relaxation of the perfect supercell, and band edges in the primitive cell, in our DFT code (144 atoms): 24 s on one H200.", "HISS in our DFT code: both charges' relaxations, the points of both curves, and the searches for lower electronic states (143 atoms): 395 s on one H100.", "HISS relaxation of the perfect supercell, and band edges in the primitive cell, in our DFT code (144 atoms): 34 s on one H200.", "r²SCAN in our DFT code: both charges' relaxations, the points of both curves, and the searches for lower electronic states (143 atoms): 862 s on 32 vCPUs (Intel Xeon 6975P-C).", "r²SCAN relaxation of the perfect supercell, and band edges in the primitive cell, in our DFT code (144 atoms): 17 s on 32 vCPUs (AMD EPYC)."]}